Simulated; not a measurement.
{"title": "the dangling bond of (*C)₃Si• taking F from ClF₃, on 4H-SiC(0001), with one H on each top Si atom", "sort": "a dangling bond's halogenation", "process": "chemical etching, by neutral molecules or atoms in a vacuum, with no ions, light or solvent", "equation": "(*C)₃Si• + ClF₃(g) → (*C)₃SiF + ClF₂(g)", "notation": "A star marks an atom that is bound to the rest of the solid, a dot a dangling bond, and (g) one molecule or atom in the gas.", "surface": "4H-SiC(0001), with one H on each top Si atom. On the reacting Si atom, H was taken off, which leaves a dangling bond.", "molecules": ["ClF₃, chlorine trifluoride"], "series": [{"series": "A dangling bond takes a halogen from a molecule (the surface: 4H-SiC(0001), with one H on each top Si atom; the site: 1; the atom's end groups: none; the atom's bonds to the solid: 3)", "what_changes": "the etchant", "here": "ClF₃"}, {"series": "A dangling bond takes a halogen from a molecule (the etchant: ClF₃; the atom's end groups: none; the atom's bonds to the solid: 3)", "what_changes": "the surface and its site", "here": "4H-SiC(0001), with one H on each top Si atom; site 1; (*C)₃Si"}], "method": {"slab": "The slab was cut from the bulk crystal, with 4 bilayers and an H-capped back. The lowest bilayer and its H are held. For this record DFT relaxed all but the 36 held atoms of the slab's 119 (Si₄₈C₄₈H₂₃), in a periodic cell of 10.65 by 10.65 Å at 120° (0.98 nm²) that is 27.5 Å high. The cell's sides and the held atoms' places were set beforehand, with our DFT code, another plane-wave PAW code.", "dft": "Plane-wave PAW DFT in VASP 6.6.1, with a cutoff of 500 eV, the Γ point alone, Gaussian smearing of 0.01 eV and a dipole correction. Each gas is one molecule in a box, at the same cutoff. The PAW datasets are VASP's C_GW_new, Cl_h, F_GW_new, H_GW and Si, whose projectors are applied in real space on slabs. Structures were converged on r²SCAN+rVV10's own forces, to 0.03 eV/Å unless a doubt says otherwise, by our optimiser, in which a learned potential only chooses the next point. Each energy is then a single point from a fresh start, with its total moment held at a whole number. Where a closed shell on a slab had orbitals that polarise easily, or a narrow gap, a start with opposed moments was tried too, and a triplet if that won, if the gap was narrow or, in r²SCAN+rVV10, if one atom had filled and empty levels close together. A molecule with a small gap was tried at other total moments. Other methods began from r²SCAN+rVV10's moments, and on a slab kept an open shell's total. The lowest state is given, and that search can miss a lower one. The values in HSE06-D3(BJ), rev-vdW-DF2 and RPBE are such single points on r²SCAN+rVV10's structures, and not those methods' own minima or saddles. RPBE has no dispersion term, so can put a state that dispersion binds, as it does a large adsorbed molecule, far too high. Short launches in RPBE start each run, seed its spins, and print the charges of r²SCAN+rVV10's orbitals, which they then hold still. Their energies and forces, of which VASP can warn, aren't used. HSE06's exact exchange is on VASP's coarser grid (PRECFOCK = Fast), which by an estimate puts about 1% of such cases off by 0.02 to 0.05 eV, or over 10% of a small value.", "search": "Paths were searched with the potential PET-MAD (PET-MAD-S 1.6, learned from r²SCAN without spin), with D3(BJ) added. From 2 choices of reacting atoms it relaxed 80 poses with the bonds half made, tried to climb from 16 of them to saddles, and drove the bonds from 10 other starts, and found 10 paths, repeats included. One of the lowest paths was then tried in DFT. A lower path, or another reaction altogether, may exist. Any barrier between the gas and the path's start wasn't searched for in DFT. Beside those counts, a second search from 35 new starts, with another learned potential, offered DFT no further path. The lowest product was also sought by a second search, from new starts.", "clusters": "A value “on a cluster” is the slab's in HSE06-D3(BJ), plus the named method's less HSE06-D3(BJ)'s on C3H9ClF3Si, which is cut from each structure around the reacting atoms, with H on its 9 cut bonds. A gas is its own cluster. Those runs are PySCF's, all-electron and scalar-relativistic (X2C), with density fitting and no counterpoise correction. The functionals are in x2c-TZVPPall with added diffuse functions, and the VV10 and rVV10 terms are evaluated on densities that were converged without them. CCSD(T) is on restricted Hartree–Fock orbitals in x2c-TZVPPall, with a frozen core, and without the empty natural orbitals that MP2 and HSE06 hardly fill. MP2 adds those orbitals and the step to x2c-QZVPPall with diffuse functions, without extrapolating. Whatever the cluster leaves out, such as most of a molecule's binding by dispersion, stays the hybrid's. As a test of the cut, the change from r²SCAN+rVV10 to HSE06-D3(BJ) in the reaction energy differs by 0.00 eV between cluster and slab, or 0% of that value. In six steps of deposition, ωB97M-V's values on a cluster lay a mean 0.07 eV (6%) from its values on the whole slab in our DFT code, mostly binding more, and 0.19 eV (25%) for one adsorption.", "zero_point_terms": "They are harmonic, from the vibrations of 8 atoms at and around the reacting bonds, with all the others held. DFT's are from central differences of 0.03 Å, which soften the turning of an X–H, so that a free H₂'s or HF's reads up to about 200i cm⁻¹. "}, "known_errors": ["For five abstractions of H from silanes and germane by H or Br atoms in the gas, whose measured activation energies are 0.03 to 0.22 eV, r²SCAN+rVV10 and HSE06-D3(BJ) gave no barrier, and CCSD(T) on r²SCAN+rVV10's paths was 67% too low, so all missed our mark. These checks, and any counts of repeated searches, are from calculations in our DFT code, another code. The quickest 26 of 28 steps that were searched afresh in both codes had the same sort of outcome, though in one a search found only a part of the path. Their r²SCAN+rVV10 barriers and other energies differed by a mean 0.018 eV (under 2%), and by at most 0.05 eV but for two reaction energies (0.13 and 0.28 eV), whose searches probably found different products. The other 2 weren't compared.", "In a random 44 steps with a whole barrier, a harder search from another seed moved that by a mean 0.04 eV (3%), and lowered no highest saddle by over 0.05 eV, but in two it found only a barrier 0.3 or 0.5 eV (5 or 48%) higher. Of eight with a partial or stray path, it lowered one by 1.05 eV (75% of those barriers' mean). Of 11 with no barrier, it gave a saddle in one. ", "Energies are electronic ones, extrapolated to no smearing, with no zero-point, thermal or entropy terms and no spin–orbit coupling. They hold for this slab and coverage, and the slab's size wasn't varied for this case."], "doubts": ["Semilocal DFT spreads an unpaired electron too widely, which usually lowers a radical's barriers, and can remove them.", "Some of these results are doubtful; see the notes after them."], "reacting_bonds": {"mechanism_searched": "The reacting Si atom takes F from the molecule, whose rest leaves as a radical.", "site_and_mechanism": "directly", "bonds_to_form": ["Si85–F122"], "bonds_to_break": ["F122–Cl120"]}, "outcome": "No barrier was found along this path. DFT followed it downhill to the reacted state. It starts 0.83 eV below the reactants apart, with the gas's nearest atom 2.9 Å from one of the surface's. The step's largest rise is from the path's end to the products apart.", "values": [{"quantity": "barrier from the path's start to its end", "definition": "No saddle was found, in r²SCAN+rVV10. The other methods didn't test that.", "eV": {"r²SCAN+rVV10": 0.0}}, {"quantity": "largest rise", "definition": "Each method's own largest rise from one state to a later one, between the reactants and the products, among the states that it calculated. In r²SCAN+rVV10 it's from the path's end to the products apart.", "eV": {"r²SCAN+rVV10": 0.3, "CCSD(T) on a cluster": 0.07, "HSE06-D3(BJ)": 0.08, "rev-vdW-DF2": 0.41, "RPBE": 0.13, "ωB97M-V on a cluster": 0.05}, "agreement": "The slab's 3 methods with dispersion span 0.33 eV, or 110% of r²SCAN+rVV10's value.", "zero_point_term_to_add_eV": {"r²SCAN+rVV10": -0.05}}, {"quantity": "reaction energy", "definition": "The energy of the products apart less that of the reactants apart. It's negative where the step releases energy. The surface after was relaxed from this path's end, and may not be in its lowest form.", "eV": {"r²SCAN+rVV10": -4.56, "CCSD(T) on a cluster": -4.76, "HSE06-D3(BJ)": -4.53, "rev-vdW-DF2": -4.34, "RPBE": -4.23, "ωB97M-V on a cluster": -4.72}, "agreement": "The slab's 3 methods with dispersion agree on the sign, and span 0.22 eV, or 5% of r²SCAN+rVV10's value. RPBE, without dispersion, has the same sign as r²SCAN+rVV10.", "zero_point_term_to_add_eV": {"r²SCAN+rVV10": -0.01}}, {"quantity": "reaction energy before anything leaves", "definition": "The energy of the path's end less that of the reactants apart.", "eV": {"r²SCAN+rVV10": -4.85, "CCSD(T) on a cluster": -4.83, "HSE06-D3(BJ)": -4.6, "rev-vdW-DF2": -4.75, "RPBE": -4.36, "ωB97M-V on a cluster": -4.77}, "agreement": "The slab's 3 methods with dispersion agree on the sign, and span 0.25 eV, or 5% of r²SCAN+rVV10's value. RPBE, without dispersion, has the same sign as r²SCAN+rVV10.", "zero_point_term_to_add_eV": {"r²SCAN+rVV10": 0.04}}, {"quantity": "desorption energy of what leaves", "definition": "The energy of the products apart less that of the path's end. It includes the surface's relaxation afterwards, and no barrier to it was searched for.", "eV": {"r²SCAN+rVV10": 0.3, "CCSD(T) on a cluster": 0.07, "HSE06-D3(BJ)": 0.08, "rev-vdW-DF2": 0.41, "RPBE": 0.13, "ωB97M-V on a cluster": 0.05}, "agreement": "The slab's 3 methods with dispersion agree on the sign, and span 0.33 eV, or 110% of r²SCAN+rVV10's value. RPBE, without dispersion, has the same sign as r²SCAN+rVV10.", "zero_point_term_to_add_eV": {"r²SCAN+rVV10": -0.05}}], "notes": ["A separate search over sites and conformers found no product of this equation alone that lies more than 0.05 eV below this path's.", "HSE06-D3(BJ)'s values, and any that build on them, are less sure for the path's end, where r²SCAN+rVV10's gap is under 0.3 eV, since exact exchange on so few k-points can open a false gap."], "states": {"about": "All of these are r²SCAN+rVV10's, unless a key names another method. An atom's number is its place in the cell, and a bonded neighbour is any atom within about 1.3 times the sum of the covalent radii, which at a saddle can be a mere contact. Energies count from the surface before the step, with any arriving gas far away. An atom's moment is that within its Voronoi cell. A slab's gap and edges are those of the whole thin slab at its k-points, surface states and underside included, so they aren't the material's own. Where a molecule has no bound empty level, its LUMO is a state of its box. The dipole is the whole cell's, and is positive where its positive end is on top. Bader's charges are from VASP's smooth valence density, in basins that critic2 found, and in tests lay up to 0.23 e from those of our DFT code (about 6% of Si's, and 10% of H's). ", "in_order": [{"state": "the surface before the step", "is": "a minimum", "bonded_neighbours_Å": {"Si85": "C82 1.88, C73 1.88, C83 1.88"}, "bader_charges_e": {"Si85": 2.06}, "moments_muB": {"cell": 1.0, "Si85": 0.64}, "gap_eV": {"r²SCAN+rVV10": 1.74, "HSE06-D3(BJ)": 2.21}, "band_edges_from_the_vacuum_eV": {"r²SCAN+rVV10": {"highest_filled": -5.37, "lowest_empty": -3.63}, "HSE06-D3(BJ)": {"highest_filled": -5.63, "lowest_empty": -3.42}}, "dipole_e_Å": -1.04}, {"state": "the arriving gas", "is": "a molecule of ClF₃", "lengths_Å": {"F122–Cl120": 1.61}, "bonded_neighbours_Å": {"Cl120": "F122 1.61, F121 1.72, F123 1.72", "F122": "Cl120 1.61"}, "bader_charges_e": {"Cl120": 1.3, "F122": -0.36}, "homo_lumo_gap_eV": {"r²SCAN+rVV10": 3.45, "HSE06-D3(BJ)": 5.15}}, {"state": "the path's start", "is": "no minimum, but the point from which DFT's free relaxation began, as the potential's search placed it", "energy_eV": -0.83, "lengths_Å": {"Si85–F122": 2.89, "F122–Cl120": 2.14}}, {"state": "the path's end", "is": "a minimum", "energy_eV": -4.85, "lengths_Å": {"Si85–F122": 1.6, "F122–Cl120": 3.07}, "bonded_neighbours_Å": {"Si85": "F122 1.60, C73 1.86, C82 1.86, C83 1.87", "Cl120": "F121 1.75, F123 1.77", "F122": "Si85 1.60"}, "bader_charges_e": {"Si85": 2.92, "Cl120": 0.67, "F122": -0.85}, "moments_muB": {"cell": 1.0, "Cl120": 0.42, "F121": 0.17, "F123": 0.16}, "gap_eV": {"r²SCAN+rVV10": 0.0, "HSE06-D3(BJ)": 0.03}, "dipole_e_Å": -1.68}, {"state": "the surface after the step", "is": "a minimum", "lengths_Å": {"Si85–F122": 1.61}, "bonded_neighbours_Å": {"Si85": "F122 1.61, C82 1.86, C73 1.86, C83 1.86", "F122": "Si85 1.61"}, "bader_charges_e": {"Si85": 2.92, "F122": -0.86}, "gap_eV": {"r²SCAN+rVV10": 2.82, "HSE06-D3(BJ)": 3.42}, "band_edges_from_the_vacuum_eV": {"r²SCAN+rVV10": {"highest_filled": -6.31, "lowest_empty": -3.49}, "HSE06-D3(BJ)": {"highest_filled": -6.71, "lowest_empty": -3.29}}, "dipole_e_Å": -1.14}, {"state": "the leaving gas", "is": "a molecule of ClF₂", "bonded_neighbours_Å": {"Cl120": "F121 1.72, F123 1.72"}, "bader_charges_e": {"Cl120": 0.8}, "moments_muB": {"molecule": 1.0, "Cl120": 0.53, "F121": 0.24, "F123": 0.24}, "homo_lumo_gap_eV": {"r²SCAN+rVV10": 1.22, "HSE06-D3(BJ)": 2.7}}]}, "structures": {"about": "Positions in Å of the reacting groups and the atoms that hold them, with the vacuum along +z. The minima and saddles are r²SCAN+rVV10's. The slab is periodic in its plane, so two bonded atoms may be printed a cell apart.", "the path's start": "C73 -0.89 4.63 14.74; C82 -3.55 3.09 14.74; C83 -3.56 6.17 14.73; Si85 -2.67 4.64 15.23; Cl120 -2.60 3.66 19.83; F121 -1.02 4.36 20.07; F122 -2.75 4.92 18.11; F123 -4.22 3.03 19.44", "the path's end": "C73 -0.89 4.61 14.65; C82 -3.55 3.08 14.65; C83 -3.55 6.15 14.65; Si85 -2.67 4.61 15.23; Cl120 -2.77 2.71 19.24; F121 -1.23 3.56 19.27; F122 -2.67 4.62 16.83; F123 -4.33 1.95 18.91"}, "notes_on_the_results": {"doubts": ["It ends on a hexagonally stacked bilayer, which is one of this polytype's two sorts of terrace.", "In the path's end the slab has no gap over its k-points, as where a carrier spreads through it, so its total moment is only the one that was imposed. ", "The relaxation of the leaving gas ran out of steps, with a largest force of 0.06 eV/Å."]}, "run_times": ["search for the step's paths with the learned potential PET-MAD and D3(BJ) (123 atoms): 1,299 s on 16 vCPUs (AMD EPYC).", "starts for a second search with the learned potential PET-MAD and D3(BJ) (123 atoms): 463 s on 8 vCPUs (AMD EPYC).", "searches for saddles and their ends with a learned potential, and not DFT (123 atoms): 252 s on one shared H100.", "search for the lowest product with the learned potential PET-MAD and D3(BJ) (123 atoms): 151 s on 16 vCPUs (AMD EPYC).", "first guesses at the step's saddles with the learned potential PET-MAD and D3(BJ) (123 atoms): 457 s on 16 vCPUs (AMD EPYC).", "relaxations with a learned potential, and not DFT (120 atoms): 8 s on one shared H100.", "checks of the proposed structures with the learned potential PET-MAD and D3(BJ) (123 atoms): 30 s on 8 vCPUs (AMD EPYC).", "single points of a molecule or a capped cluster in HSE06-D3(BJ), ωB97M-V, r²SCAN+rVV10, in a triple-zeta basis, in PySCF, 5 runs (3 to 17 atoms): 24 to 313 s each on 8 vCPUs (AMD EPYC, Intel Xeon).", "CCSD(T) of a molecule or a capped cluster in a triple-zeta basis, with MP2 in a quadruple-zeta one, in PySCF, 2 runs (13 to 17 atoms): 183 to 3,254 s each on 16 vCPUs (AMD EPYC).", "CCSD(T) of a molecule or a capped cluster in a triple-zeta basis, with MP2 in a quadruple-zeta one, in PySCF, 3 runs (3 to 14 atoms): 34 to 78 s each on 8 vCPUs (AMD EPYC, Intel Xeon)."]}